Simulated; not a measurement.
{"formula": "C2H10CdCl4N2", "space_group": "P2_1/c", "property": "surface energy and band edges", "of": {"face": "(0 1 0)", "termination": "HCl, with H at 0.31 Å beneath it as cut"}, "method": {"name": "r²SCAN+rVV10 on a slab, with HSE06 for the band edges that are marked so", "program": "dft", "known_error": "In our tests on ten faces, ionisation energies were on average 0.4 eV off in HSE06 and 0.8 in r²SCAN, and up to 1.1 and 1.7 too low (MgO), and seven faces' affinities 0.3 and 0.4 eV off on average, and up to 0.9 and 1.2; the surface energy is untested."}, "notes": ["Layers, chains or molecules can stay where the learned potential left them, with forces under the limit, so the outer atoms' moves are unsure.", "The cut breaks 3.2 Cd–Cl (2.64 Å) bonds per nm², besides 3.2 H–Cl (2.16 Å) contacts, for the two new faces together.", "The slab is bare and stoichiometric. A learned potential (PET-OMat) chose its cut and starting positions, from which r²SCAN+rVV10 relaxed it, with its middle held. A reconstruction may have been missed.", "The remaining notes are on the crystal's structure and ground state.", "The gap in r²SCAN+rVV10 is typically 20 to 30% too narrow, by our tests."], "structure": {"cell": {"a": 8.602, "b": 7.313, "c": 7.235, "beta": 92.7}, "sites": [["N", "4e", 0.2823, 0.0192, 0.4725], ["H", "4e", 0.1923, 0.55, 0.0321], ["H", "4e", 0.2698, 0.4933, 0.8302], ["H", "4e", 0.2714, 0.1575, 0.5016], ["H", "4e", 0.4392, 0.6979, 0.0125], ["H", "4e", 0.4401, 0.535, 0.1944], ["Cd", "2a", 0, 0, 0], ["C", "4e", 0.4349, 0.5521, 0.0443], ["Cl", "4e", 0.0397, 0.7029, 0.2041], ["Cl", "4e", 0.2967, 0.0498, 0.0296]], "relaxed_in": "r²SCAN+rVV10", "starting_structure": "a measured one from the Crystallography Open Database", "slab": {"atoms": 114, "thickness_A": 21.9, "surface_cell": {"a": 7.23, "b": 8.6, "gamma": 87.3}}}, "values": {"surface_energy_J_per_m2": 0.29, "ionisation_energy_eV": 7.04, "electron_affinity_eV": 3.06, "ionisation_energy_hse06_eV": 7.54, "electron_affinity_hse06_eV": 2.8, "gap_at_face_eV": 3.98, "tensile_surface_stress_averaged_over_directions_N_per_m": 0.2, "outer_atoms_move_out_from_slab_middle_A": {"Cl": -0.02, "H": -0.02}}, "ground_state": {"method": "r²SCAN+rVV10", "program": "dft", "energy_above_hull_meV_per_atom": 59, "magnetic_order": "none"}, "run_times": {"this_property": ["The learned potential PET-OMat, first guess at the structure, which DFT may not use (38 atoms): 13 s on 4 vCPUs (AMD EPYC).", "The learned potential PET-OMat, screening and relaxations of candidate slabs, 4 runs: from 3.4 min (at most 128 atoms, 1 face) to 18 min (at most 128 atoms, 12 faces) on 16 vCPUs (AMD EPYC), summing to 34 min.", "r²SCAN+rVV10 relaxation in a fixed cell, 9 runs (cell with vacuum): from 24 s (76 atoms, 6 k-points, 5 steps) to 49 s (114 atoms, 6 k-points, 7 steps) on 16 vCPUs (AMD EPYC), summing to 5.8 min.", "r²SCAN+rVV10 single point, 17 runs: from 6 s (38 atoms, 36 k-points) to 33 s (114 atoms, 9 k-points, cell with vacuum) on 16 vCPUs, summing to 5.0 min.", "r²SCAN+rVV10 single point with band energies, 5 runs: from 6 s (38 atoms, 3×3×3 k-mesh, bands at 1 k-point) to 52 s (114 atoms, 9 k-points, bands at 20 k-points, cell with vacuum) on 16 vCPUs (AMD EPYC), summing to 3.1 min.", "r²SCAN+rVV10 single point with band energies (38 atoms, 12 k-points, bands at 1 k-point): 18 s on 4 vCPUs (Intel Xeon).", "HSE06 single point with band energies (38 atoms, 12 k-points, bands at 2 k-points): 17 s on 16 vCPUs (AMD EPYC).", "HSE06 single point, 4 runs (76 atoms, 4 k-points, cell with vacuum): 45 to 74 s each on 16 vCPUs (AMD EPYC), summing to 3.6 min.", "Together these used 14 vCPU-hours.", "These runs were for 5 cuts of its faces together."]}}